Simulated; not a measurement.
{"material": "amorphous Al₂Si₂O₇ on InP", "family": "amorphous insulators on silicon, germanium and other cubic channels", "design": {"channel": "InP", "host": "Si", "guest": "Al", "share": 0.5, "nitrogen": 0}, "what": "one cell of amorphous Al₂Si₂O₇", "formula": "Al22O77Si22", "method": "Quenched from the melt with the learned potential PET-MAD, which also gave the vibrations, and relaxed with its cell in r²SCAN (our DFT code). The gap with vibrations is from one snapshot, so its difference from the gap at rest is noisy. A gap is at Γ. It passes over one filled level for every 20 anions, and up to as many empty ones that are spread over fewer than ten atoms. The optical permittivity is from r²SCAN in VASP.", "check_against_measurements": {"summary": "This method failed its check, against internal photoemission from one group on 12 channels and photoemission from seven groups on silicon. Between channels, a change in the insulator's conduction edge over the channel's valence edge was 0.68 eV off (root mean square), where 0.5 was allowed and predicting no change gives 0.70. A change of insulator was 0.69 eV off for electrons, against 0.64, and 0.87 for holes, against 0.92. Without silica, both were about twice as far off as predicting no change. Against internal photoemission, the conduction edges of insulators other than silica lay 0.5 eV too low on silicon, on average, and 0.5 eV too high on germanium. Barriers for holes were 0.7 eV too high on average, and Al₂O₃'s and HfO₂'s on silicon 0.9 to 2.3 eV too high. Nine of the alloy channels weren't compared, SiGe among them. The channel's gap, which the barrier for electrons subtracts, is unchecked, as are the density, the permittivity and the bonds.", "properties": {}}, "caveats": ["By our own rule, a cell is partly crystallised if its cations' strongest Bragg peak is over half a perfect crystal's. Glassy ones have 0.15 to 0.4 of it, and some lie between.", "The hybrid's gaps of these glasses can miss those of real films by about 2 eV either way. Silica's is 9.9 eV against a measured 8.9 (Afanas'ev and Stesmans, 2000)."], "quench_ps": 13.8, "partly_crystallised": false, "density_g_cm3": 2.424, "optical_permittivity_zz": 2.271, "gap_ev": {"r2scan": 4.987, "hse06": 6.086, "dielectric_dependent_pbe0": 8.791, "dielectric_dependent_pbe0_with_vibrations": 8.615}, "cations": {"Al": {"anions_around": 4.136, "median_bond_angstrom": 1.774}, "Si": {"anions_around": 4.0, "median_bond_angstrom": 1.614}}, "largest_force_left_ev_angstrom": 0.031, "structure_from_learned_potential": {"lattice_angstrom": [[11.835, 0.0, 0.0], [0.0, 11.835, 0.0], [0.0, 0.0, 11.835]], "sites_fractional": [["O", 0.2034, 0.8318, 0.4268], ["Al", 0.1218, 0.5849, 0.9437], ["Si", 0.2019, 0.4149, 0.7767], ["Al", 0.204, 0.965, 0.8358], ["Si", 0.6311, 0.5346, 0.9883], ["O", 0.2128, 0.0861, 0.7402], ["O", 0.299, 0.1929, 0.9212], ["O", 0.9121, 0.8171, 0.3924], ["O", 0.6953, 0.1142, 0.4222], ["Si", 0.204, 0.6939, 0.4242], ["O", 0.2797, 0.0258, 0.5108], ["Si", 0.0175, 0.2909, 0.5224], ["O", 0.3298, 0.9777, 0.9071], ["O", 0.4476, 0.7523, 0.6289], ["Si", 0.7987, 0.2539, 0.9336], ["Al", 0.6946, 0.3249, 0.6924], ["O", 0.8249, 0.6384, 0.841], ["Al", 0.5357, 0.6319, 0.3028], ["O", 0.9564, 0.0139, 0.7561], ["Si", 0.4244, 0.6442, 0.5478], ["O", 0.9269, 0.5512, 0.6134], ["O", 0.3571, 0.2127, 0.6219], ["O", 0.7037, 0.0473, 0.719], ["O", 0.6431, 0.5121, 0.2837], ["O", 0.2448, 0.6548, 0.3018], ["O", 0.8635, 0.578, 0.3883], ["Si", 0.843, 0.9312, 0.4027], ["O", 0.449, 0.5559, 0.2167], ["Si", 0.5276, 0.4478, 0.1978], ["O", 0.4732, 0.9414, 0.3788], ["O", 0.7677, 0.3866, 0.4175], ["O", 0.7394, 0.227, 0.5866], ["Si", 0.6174, 0.0854, 0.0358], ["O", 0.9338, 0.7947, 0.6995], ["O", 0.2545, 0.3328, 0.3121], ["O", 0.6269, 0.6511, 0.0641], ["O", 0.0995, 0.0831, 0.9087], ["O", 0.538, 0.2972, 0.6737], ["Al", 0.1153, 0.3628, 0.2933], ["Si", 0.661, 0.9569, 0.809], ["O", 0.5276, 0.0865, 0.576], ["O", 0.6617, 0.7025, 0.6852], ["Si", 0.5715, 0.8057, 0.643], ["Al", 0.7776, 0.2418, 0.4353], ["Si", 0.1862, 0.1767, 0.8475], ["O", 0.0912, 0.4748, 0.1998], ["Al", 0.7978, 0.7407, 0.747], ["Al", 0.6922, 0.0815, 0.5734], ["Si", 0.1645, 0.958, 0.4577], ["O", 0.8871, 0.0301, 0.3139], ["O", 0.7289, 0.3131, 0.8343], ["O", 0.1153, 0.0385, 0.3588], ["O", 0.6054, 0.7568, 0.2573], ["Al", 0.953, 0.9366, 0.6348], ["O", 0.4697, 0.1157, 0.7968], ["O", 0.577, 0.5514, 0.8659], ["Si", 0.8696, 0.5321, 0.9082], ["Al", 0.9833, 0.5429, 0.4802], ["O", 0.6269, 0.8561, 0.5305], ["O", 0.8387, 0.9718, 0.5363], ["O", 0.4823, 0.1135, 0.0207], ["O", 0.1845, 0.6495, 0.0548], ["Al", 0.0005, 0.1257, 0.3355], ["Al", 0.1598, 0.6193, 0.1914], ["O", 0.7996, 0.6647, 0.2093], ["Al", 0.8399, 0.8739, 0.9686], ["Al", 0.4263, 0.0553, 0.4518], ["O", 0.3223, 0.4069, 0.7204], ["O", 0.7015, 0.1849, 0.0016], ["O", 0.902, 0.1934, 0.8646], ["O", 0.1317, 0.2244, 0.5421], ["O", 0.4789, 0.3387, 0.2585], ["O", 0.9336, 0.2059, 0.4507], ["Si", 0.976, 0.455, 0.6946], ["O", 0.2922, 0.6407, 0.5179], ["Si", 0.6984, 0.7333, 0.1471], ["Al", 0.9076, 0.702, 0.3066], ["O", 0.5728, 0.4367, 0.0703], ["O", 0.8714, 0.3067, 0.0389], ["O", 0.6347, 0.9892, 0.9376], ["O", 0.0412, 0.4022, 0.4345], ["O", 0.9718, 0.5501, 0.0031], ["Al", 0.2325, 0.1391, 0.6001], ["O", 0.9615, 0.8046, 0.9268], ["Al", 0.4201, 0.3888, 0.6143], ["Al", 0.8803, 0.2921, 0.1815], ["O", 0.4074, 0.3878, 0.4681], ["Al", 0.9597, 0.5376, 0.1507], ["O", 0.9493, 0.3343, 0.6304], ["Al", 0.5905, 0.8604, 0.3828], ["O", 0.0131, 0.6651, 0.2131], ["O", 0.8922, 0.0099, 0.979], ["O", 0.0778, 0.6465, 0.447], ["O", 0.7604, 0.86, 0.8327], ["Si", 0.7767, 0.4834, 0.327], ["O", 0.1333, 0.8538, 0.7868], ["O", 0.477, 0.5392, 0.6254], ["Si", 0.9558, 0.0714, 0.8773], ["O", 0.7873, 0.2179, 0.2671], ["O", 0.1123, 0.4667, 0.686], ["O", 0.0757, 0.9584, 0.5601], ["O", 0.6455, 0.0482, 0.162], ["Si", 0.0269, 0.7733, 0.8128], ["O", 0.7553, 0.8351, 0.0815], ["O", 0.4014, 0.1787, 0.383], ["O", 0.5035, 0.6679, 0.4379], ["Al", 0.6039, 0.5585, 0.7203], ["O", 0.0179, 0.2504, 0.2465], ["O", 0.1401, 0.2887, 0.7955], ["Al", 0.7292, 0.0755, 0.2783], ["O", 0.5586, 0.8883, 0.7497], ["O", 0.9256, 0.4445, 0.8202], ["O", 0.7631, 0.4953, 0.985], ["Si", 0.4766, 0.1723, 0.6735], ["O", 0.7208, 0.9217, 0.3395], ["Si", 0.3815, 0.3095, 0.3585], ["Si", 0.3989, 0.0957, 0.9152], ["O", 0.1986, 0.4715, 0.8978], ["O", 0.0701, 0.6471, 0.8206], ["O", 0.8591, 0.4427, 0.2187], ["O", 0.6958, 0.4659, 0.6637]]}, "structure_after_r2scan": {"lattice_angstrom": [[11.637, -0.06, -0.058], [-0.06, 12.477, 0.11], [-0.058, 0.11, 11.529]], "sites_fractional": [["O", 0.1894, 0.8333, 0.4356], ["Al", 0.1326, 0.5822, 0.9419], ["Si", 0.2006, 0.4058, 0.7837], ["Al", 0.1975, 0.9744, 0.8503], ["Si", 0.6309, 0.5437, 0.99], ["O", 0.2045, 0.0878, 0.7492], ["O", 0.299, 0.1906, 0.9291], ["O", 0.9249, 0.8193, 0.3569], ["O", 0.7002, 0.1114, 0.4268], ["Si", 0.1936, 0.7016, 0.4293], ["O", 0.2885, 0.0268, 0.499], ["Si", 0.0138, 0.2871, 0.5229], ["O", 0.3281, 0.9855, 0.9186], ["O", 0.4462, 0.7463, 0.6356], ["Si", 0.7985, 0.2521, 0.9289], ["Al", 0.6823, 0.3323, 0.6885], ["O", 0.8338, 0.6352, 0.8302], ["Al", 0.5296, 0.6371, 0.3033], ["O", 0.96, 0.0138, 0.7587], ["Si", 0.413, 0.6451, 0.5552], ["O", 0.9248, 0.5352, 0.6083], ["O", 0.3372, 0.202, 0.622], ["O", 0.7121, 0.041, 0.7091], ["O", 0.6411, 0.5178, 0.285], ["O", 0.2428, 0.6684, 0.3066], ["O", 0.8643, 0.57, 0.3833], ["Si", 0.859, 0.9253, 0.3884], ["O", 0.4433, 0.5596, 0.2174], ["Si", 0.5245, 0.4587, 0.2005], ["O", 0.4837, 0.9582, 0.3718], ["O", 0.7644, 0.3818, 0.4105], ["O", 0.7259, 0.2383, 0.5839], ["Si", 0.6229, 0.0808, 0.0317], ["O", 0.9446, 0.7985, 0.7042], ["O", 0.2558, 0.3259, 0.3154], ["O", 0.6235, 0.655, 0.0632], ["O", 0.0961, 0.0868, 0.9214], ["O", 0.5255, 0.2973, 0.6755], ["Al", 0.1171, 0.359, 0.2943], ["Si", 0.6651, 0.9543, 0.8011], ["O", 0.5206, 0.0983, 0.578], ["O", 0.6652, 0.7037, 0.686], ["Si", 0.5724, 0.7994, 0.6384], ["Al", 0.7715, 0.2428, 0.4292], ["Si", 0.1832, 0.1768, 0.8541], ["O", 0.0998, 0.4719, 0.204], ["Al", 0.8038, 0.7452, 0.7496], ["Al", 0.6765, 0.1032, 0.5781], ["Si", 0.1704, 0.9594, 0.4563], ["O", 0.8911, 0.0349, 0.3071], ["O", 0.729, 0.3144, 0.8295], ["O", 0.1108, 0.0354, 0.3587], ["O", 0.5993, 0.7594, 0.2579], ["Al", 0.9698, 0.9355, 0.6392], ["O", 0.467, 0.12, 0.7991], ["O", 0.5774, 0.5587, 0.8636], ["Si", 0.872, 0.5336, 0.9049], ["Al", 0.986, 0.5337, 0.4752], ["O", 0.6229, 0.8377, 0.5174], ["O", 0.8713, 0.9487, 0.5247], ["O", 0.487, 0.1107, 0.0265], ["O", 0.1997, 0.6395, 0.0556], ["Al", 0.0014, 0.1292, 0.3378], ["Al", 0.1664, 0.6144, 0.1943], ["O", 0.7955, 0.6698, 0.2107], ["Al", 0.8423, 0.8728, 0.9715], ["Al", 0.4315, 0.0647, 0.4435], ["O", 0.3219, 0.3963, 0.7258], ["O", 0.7035, 0.1794, 0.9952], ["O", 0.899, 0.1856, 0.8648], ["O", 0.1247, 0.2156, 0.5369], ["O", 0.4794, 0.3509, 0.2586], ["O", 0.9266, 0.2074, 0.4501], ["Si", 0.9728, 0.4445, 0.6938], ["O", 0.2765, 0.6494, 0.5313], ["Si", 0.695, 0.7355, 0.1469], ["Al", 0.9134, 0.6941, 0.3027], ["O", 0.5709, 0.4491, 0.0708], ["O", 0.8689, 0.3087, 0.0347], ["O", 0.6353, 0.9916, 0.9292], ["O", 0.0413, 0.3971, 0.4353], ["O", 0.9803, 0.5462, 0.9981], ["Al", 0.2169, 0.1207, 0.5976], ["O", 0.9595, 0.7964, 0.9356], ["Al", 0.4229, 0.3996, 0.6194], ["Al", 0.8763, 0.2938, 0.1816], ["O", 0.4094, 0.3855, 0.4722], ["Al", 0.9672, 0.5267, 0.1482], ["O", 0.9477, 0.3277, 0.6344], ["Al", 0.5936, 0.8703, 0.3716], ["O", 0.015, 0.6492, 0.2072], ["O", 0.8925, 0.0028, 0.9819], ["O", 0.0661, 0.6476, 0.4429], ["O", 0.7632, 0.86, 0.8305], ["Si", 0.775, 0.4805, 0.3245], ["O", 0.1364, 0.8613, 0.8048], ["O", 0.466, 0.5437, 0.6332], ["Si", 0.9532, 0.07, 0.8807], ["O", 0.7828, 0.2167, 0.2655], ["O", 0.1112, 0.4583, 0.6897], ["O", 0.1019, 0.978, 0.5771], ["O", 0.6556, 0.0432, 0.1597], ["Si", 0.0354, 0.7741, 0.8231], ["O", 0.7478, 0.8353, 0.0791], ["O", 0.4163, 0.1872, 0.3791], ["O", 0.4874, 0.6575, 0.4398], ["Al", 0.6046, 0.565, 0.7168], ["O", 0.0176, 0.2526, 0.2474], ["O", 0.1366, 0.2865, 0.807], ["Al", 0.7357, 0.0741, 0.2805], ["O", 0.563, 0.8877, 0.7378], ["O", 0.9191, 0.4424, 0.821], ["O", 0.7648, 0.5058, 0.9879], ["Si", 0.4604, 0.1786, 0.6737], ["O", 0.7281, 0.9253, 0.3362], ["Si", 0.3867, 0.3108, 0.3608], ["Si", 0.3982, 0.0978, 0.9212], ["O", 0.1974, 0.4662, 0.9029], ["O", 0.0858, 0.6566, 0.8222], ["O", 0.8582, 0.4402, 0.2141], ["O", 0.6798, 0.466, 0.6566]]}, "run_times": ["r²SCAN and HSE06 on the channel's crystal in our DFT code (8 atoms): 28 s on 16 vCPUs (AMD EPYC).", "melt, quench and vibrations of the glass with PET-MAD, 6 runs (121 atoms): 1,973 to 2,787 s each on 4 vCPUs (AMD EPYC).", "r²SCAN relaxation of the glass in our DFT code, 6 runs (121 atoms): 88 to 274 s each on 16 vCPUs (AMD EPYC).", "levels of the glass in our DFT code, once with HSE06 and twice with dielectric-dependent PBE0, 6 runs (121 atoms): 221 to 248 s each on 16 vCPUs (AMD EPYC).", "melt and quench of the insulator on the channel with PET-MAD, 10 runs (265 atoms): 907 to 1,501 s each on 16 vCPUs (AMD EPYC, Intel Xeon).", "r²SCAN relaxation of the stack in our DFT code, 10 runs (265 atoms): 253 to 641 s each on 16 vCPUs (Intel Xeon)."]}